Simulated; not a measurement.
{"formula": "C26H8F2N4S4", "space_group": "P-1", "property": "relaxed structure and formation energy", "method": {"name": "r²SCAN+rVV10", "program": "dft", "known_error": "On molecular and organic crystals with hydrogen in our tests, none with a Hubbard U, it put 14 formation energies 0.1 eV per atom below their measured enthalpies, and made volumes 5% too small, on average. Its competing phases and elements may have used any of our builds. Put on one zero, their energies agreed within 0.13 meV per atom in nine of ten, but about one magnetic run in fifty ended in another state."}, "notes": ["The hull is built from a list of measured and predicted phases of these elements, in the same method. Most of those were relaxed by a learned potential and then loosely by DFT, which in a few left the potential's cell as it was.", "The cohesive energy is relative to free atoms, and not to free molecules.", "An organic compound can lie far above the hull and still keep, since its bonds change only over high barriers.", "The groups are judged by their atoms' distances, and leave out bonds to metals.", "A label such as C1 counts that element's sites, in the structure's order.", "The formation energy is relative to graphite, H₂ molecules, N₂ molecules, orthorhombic S₈ and F₂ molecules.", "Our list of phases has no other structure of this formula, so none was compared."], "caution": "Some of these results are doubtful; see the notes after them.", "structure": {"cell": {"a": 7.58, "b": 7.754, "c": 9.162, "alpha": 101.77, "beta": 99.61, "gamma": 97.13}, "sites": [["C", "2i", 0.0371, 0.0315, 0.3637], ["C", "2i", 0.0576, 0.5165, 0.3639], ["C", "2i", 0.1154, 0.4419, 0.6139], ["C", "2i", 0.1338, 0.9436, 0.5945], ["C", "2i", 0.1648, 0.4617, 0.4733], ["C", "2i", 0.163, 0.8643, 0.8324], ["C", "2i", 0.17, 0.9746, 0.4563], ["C", "2i", 0.1755, 0.3712, 0.8634], ["C", "2i", 0.2291, 0.3854, 0.725], ["C", "2i", 0.2437, 0.8854, 0.7095], ["C", "2i", 0.2735, 0.8026, 0.9437], ["C", "2i", 0.4015, 0.3375, 0.7144], ["C", "2i", 0.4368, 0.7782, 0.9029], ["H", "2i", 0.1042, 0.5262, 0.2598], ["H", "2i", 0.2374, 0.775, 0.0468], ["H", "2i", 0.2975, 0.9521, 0.4231], ["H", "2i", 0.4504, 0.2658, 0.0343], ["N", "2i", 0.1359, 0.359, 0.9782], ["N", "2i", 0.4576, 0.7067, 0.2834], ["S", "2i", 0.0547, 0.083, 0.1891], ["S", "2i", 0.4571, 0.8293, 0.732], ["F", "2i", 0.3252, 0.4217, 0.4506]], "relaxed_in": "r²SCAN+rVV10", "before_relaxation": {"source": "a measured one from the Crystallography Open Database", "space_group": "P-1", "cell": {"a": 7.689, "b": 7.978, "c": 9.302, "alpha": 101.11, "beta": 99.66, "gamma": 96.12}, "sites": [["C", "2i", 0.0346, 0.0317, 0.3655], ["C", "2i", 0.0576, 0.515, 0.3659], ["C", "2i", 0.1136, 0.4412, 0.6119], ["C", "2i", 0.1328, 0.9426, 0.592], ["C", "2i", 0.1623, 0.4611, 0.4725], ["C", "2i", 0.165, 0.8652, 0.8279], ["C", "2i", 0.1661, 0.9728, 0.4561], ["C", "2i", 0.1712, 0.37, 0.8604], ["C", "2i", 0.2246, 0.3847, 0.7211], ["C", "2i", 0.2431, 0.8834, 0.7066], ["C", "2i", 0.2777, 0.8053, 0.9374], ["C", "2i", 0.3968, 0.3365, 0.7091], ["C", "2i", 0.4338, 0.7805, 0.8982], ["H", "2i", 0.0957, 0.524, 0.2775], ["H", "2i", 0.2469, 0.7855, 0.0259], ["H", "2i", 0.2735, 0.9539, 0.4269], ["H", "2i", 0.4762, 0.2587, 0.0425], ["N", "2i", 0.1369, 0.3572, 0.9721], ["N", "2i", 0.4662, 0.7068, 0.2908], ["S", "2i", 0.0497, 0.0813, 0.192], ["S", "2i", 0.4538, 0.8277, 0.7281], ["F", "2i", 0.3196, 0.4196, 0.4495]]}}, "values": {"formation_energy_eV_per_atom": 0.115, "energy_above_hull_meV_per_atom": 379, "cohesive_energy_eV_per_atom": 5.62, "band_gap_eV": 0.45, "gap_is_direct": true, "least_direct_gap_eV": 0.45, "density_g_per_cm3": 1.76, "volume_Å3_per_atom": 11.65, "magnetic_order": "none", "covalent_groups_of_non_metals_per_formula_unit": {"C14H6S4": 1, "C12H2F2N4": 1}, "dimensions_of_bonding": 0, "is_polar": false, "nearest_neighbours_Å": {"C–H": 1.08, "C–N": 1.16, "C–F": 1.33, "C–C": 1.35, "C–S": 1.72}, "neighbours": {"C1, C6 and C10": "2 C at 1.38 to 1.44 Å (114 to 122° apart) and 1 S at 1.72 to 1.75 Å", "C2, C7 and C11": "1 H at 1.08 Å and 2 C at 1.35 to 1.43 Å (C–C–C 111 to 120°)", "C3, C4 and C9": "3 C at 1.40 to 1.44 Å", "C5": "1 F at 1.33 Å and 2 C at 1.35 and 1.43 Å", "C8 and C12": "1 N at 1.16 Å and 1 C at 1.42 Å (N–C–C 174 to 178°)", "C13": "1 H at 1.08 Å, 1 C at 1.38 Å and 1 S at 1.72 Å (C–C–S 114°)", "H1, H2, H3 and H4": "1 C at 1.08 Å", "N1 and N2": "1 C at 1.16 Å", "S1 and S2": "2 C at 1.72 to 1.75 Å (91° apart)", "F": "1 C at 1.33 Å"}, "lowest_mixture_of_other_formulas": [{"formula": "C", "share_of_atoms": 0.591}, {"formula": "NH4F", "space_group": "P-43m", "share_of_atoms": 0.273, "formation_energy_eV_per_atom": -0.962, "structure_is_from": "our own calculations"}, {"formula": "S", "share_of_atoms": 0.091}, {"formula": "N2", "space_group": "P4_2/mnm", "share_of_atoms": 0.045, "formation_energy_eV_per_atom": -0.047, "structure_is_from": "the Materials Project"}], "energy_above_that_mixture_meV_per_atom": 379}, "measured": ["Measured at 298 K: a = 7.689 Å, b = 7.978 Å, c = 9.302 Å, α = 101.11°, β = 99.66° and γ = 96.12° (Iijima et al., ACS applied materials & interfaces, 2018; COD 4515427). The relaxed volume is 6.1% smaller. In the measured cell, the relaxed fractional coordinates put every atom but H within 0.09 Å of its measured place, and every H within 0.25 Å. A measured place of H is often rough, above all where it was found with X-rays, which hardly see H and put it too near the atom that it is bonded to. One C atom's nearest N in the measured crystal lies at 1.13 Å, and in the relaxed one those two lie 1.16 Å apart. Either the calculation or the measurement may be at fault, since published coordinates are often much less sure than the cell.", "Measured: volume 12.41 Å³/atom (298 K, diffraction)."], "notes_on_the_results": {"notes": ["DFT reaches this structure both by itself and after a learned potential has taken the relaxation's first steps. No distortion of lower symmetry was looked for, except any that an order of spins or orbitals brings, so the crystal may be unstable against one.", "With a gap as narrow as this crystal's, r²SCAN+rVV10 can put the wrong valley lowest, as it does in Ge.", "Its volume ends 6% smaller than in the measured structure from which it began. The calculation leaves out thermal and zero-point expansion.", "The strongest bonds, judged by their lengths, form separate C₁₄H₆S₄ and C₁₂H₂N₄F₂ groups, and the shortest contact between those is H–N at 2.58 Å. Between atoms other than H it is F–F at 2.70 Å.", "The NH₄F in the mixture lies 11 meV per atom below a measured form, which is in space group P6_3mc (COD 2107259).", "No moments survive from a start with parallel spins.", "The band gap is direct, at the zone-boundary point k = (0.5, 0.5, −0.5). Here k is in the reciprocal axes of the conventional cell.", "In r²SCAN+rVV10, a gap as narrow as this crystal's is often half the real one, or less."]}, "run_times": {"relaxation_and_ground_state": ["The learned potential PET-MAD, first guess at the structure, which DFT may not use (44 atoms): 38 s on 4 vCPUs (AMD EPYC).", "r²SCAN+rVV10 single point, 2 runs (44 atoms, 18 k-points, spin-polarised): 13 s each on 16 vCPUs (AMD EPYC).", "r²SCAN+rVV10 relaxation, 5 runs (44 atoms): from 16 s (18 k-points, 8 steps) to 36 s (36 k-points, 12 steps) on 16 vCPUs (AMD EPYC), summing to 1.9 min.", "r²SCAN+rVV10 single point with band energies, 3 runs (44 atoms, 48 k-points): from 14 s (bands at 30 k-points) to 24 s (bands at 61 k-points) on 16 vCPUs (AMD EPYC), summing to 61 s.", "Together these used 57 vCPU-minutes."]}}